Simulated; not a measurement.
{"formula": "Ca3Rh2Ga3", "space_group": "Pnma", "property": "plasma frequency and Fermi velocity", "method": {"name": "r²SCAN", "program": "The DFT code and BoltzTraP2 26.3.1", "known_error": "In our tests on 28 metals, its plasma frequencies missed the measured ones by 13% in the median and were mostly too high, most of all in the magnets Fe and FeSn, at 1.7 and 2.6 times the measured."}, "notes": ["BoltzTraP2 interpolated the bands from 2652 irreducible k-points. The sums over the Fermi surface are at 300 K, without spin–orbit coupling. The plasma frequency is Drude's, unscreened. All electrons are taken to have one mean free path λ, which isn't calculated. Correlations that make electrons heavier are left out."], "structure": {"cell": {"a": 8.059, "b": 14.789, "c": 5.835}, "sites": [["Ca", "4c", 0.1994, 0.25, 0.1187], ["Ca", "8d", 0.0475, 0.1085, 0.6162], ["Rh", "8d", 0.1082, 0.5956, 0.8987], ["Ga", "4c", 0.3555, 0.25, 0.5773], ["Ga", "8d", 0.1801, 0.0404, 0.1283]], "relaxed_in": "r²SCAN", "starting_structure": "a calculated one from the Materials Project"}, "values": {"plasma_frequency_eV": 1.87, "rms_fermi_velocity_1e5_m_per_s": 2.43, "resistivity_times_mean_free_path_1e-16_ohm_m2": 36.8, "lowest_plasma_frequency_eV": 1.4, "highest_plasma_frequency_eV": 2.33, "resistivity_times_mean_free_path_along_best_axis_1e-16_ohm_m2": 24.7, "resistivity_times_mean_free_path_along_worst_axis_1e-16_ohm_m2": 59.9}, "ground_state": {"method": "r²SCAN", "program": "dft", "energy_above_hull_meV_per_atom": 11, "magnetic_order": "none"}, "notes_on_the_results": {"notes": ["The plasma frequency is 2.33 eV along a, 1.76 along b and 1.40 along c, with a root mean square of 1.87. On their own k-mesh, these sums have 0.49 states per eV and atom at the Fermi level.", "The resistivity times λ is 24.7 × 10⁻¹⁶ Ω m² along a, 41.0 along b and 59.9 along c, with a harmonic mean of 36.8."]}, "run_times": {"this_property": ["r²SCAN single point with band energies, 15 runs (32 atoms, 72 k-points): from 38 s (bands at 30 k-points) to 6.6 min (bands at 663 k-points) on 16 vCPUs (AMD EPYC), summing to 51 min.", "BoltzTraP2, band interpolation and Boltzmann transport, 6 runs (32 atoms, 12 bands): from 3 s (30 irreducible k-points) to 53 s (2,652 irreducible k-points) on 4 vCPUs (AMD EPYC), summing to 78 s.", "Together these used 14 vCPU-hours."]}}